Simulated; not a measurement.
{"formula": "LiTlNpCl5", "space_group": "C2/c", "property": "band gap", "method": {"name": "HSE06, without phonons or spin–orbit coupling", "program": "dft", "known_error": "We have no test on such magnets, and in our tests on four magnetic dioxides of actinides HSE06 missed the measured gap by 0.3 eV on average."}, "notes": ["HSE06's band edges were sought on its k-mesh, at points where the ground state's bands lie at or near their edges, and where its own levels pointed to a narrower gap. So a place that symmetry doesn't fix is usually taken from those bands, and is only rough.", "Spin–orbit coupling, which is left out, splits a partly filled f shell, and may change this gap markedly.", "Coordinates of k are in the reciprocal axes of the conventional cell.", "The remaining notes are on the crystal's structure and ground state.", "A partly filled 5f shell has several states in r²SCAN, and a calculation can end in one that is up to 0.1 eV per atom above the lowest, with another gap and another ranking of the magnetic orders.", "The ground state's moments on neptunium are the spins alone, without the orbital moments that spin–orbit coupling brings. The real moments on neptunium, and their order, may be quite different, or they may vanish.", "r²SCAN puts the filled 5f levels of neptunium too high and the empty ones too low, so the real gap may be much wider than r²SCAN's, as it was by 1.5 to 2 eV in our tests of three dioxides.", "r²SCAN+rVV10 can choose the wrong magnetic order, or give one to a crystal that really has none."], "caution": "The crystal's structure or ground state is in some doubt; see the notes after the results.", "values": {"band_gap_eV": 3.79, "gap_type": "indirect, but nearly direct", "valence_top_at": "zone-boundary point k = (0.5, 0.5, 0)", "conduction_bottom_at": "near k = (0.33, 0.33, −0.33)", "least_direct_gap_eV": 3.8, "least_direct_gap_at": "zone-boundary point k = (0, 0, 0.5)", "band_gap_with_spin_orbit_eV": null}, "structure": {"cell": {"a": 8.526, "b": 12.101, "c": 9.698, "beta": 109.55}, "sites": [["Li", "4e", 0, 0.3141, 0.25], ["Tl", "4e", 0, 0.6331, 0.25], ["Np", "4a", 0, 0, 0], ["Cl", "4e", 0, 0.8956, 0.25], ["Cl", "8f", 0.1234, 0.1987, 0.1221], ["Cl", "8f", 0.1801, 0.4251, 0.4446]], "relaxed_in": "r²SCAN+rVV10", "starting_structure": "a calculated one from the Alexandria database"}, "ground_state": {"method": "r²SCAN+rVV10", "program": "dft", "energy_above_hull_meV_per_atom": 80, "band_gap_eV": 1.87, "band_gap_with_spin_orbit_eV": 1.72, "magnetic_order": "antiferromagnetic", "kind_of_order_is_decided_in_this_method": false}, "notes_on_the_results": {"notes": ["HSE06 with spin–orbit coupling isn't set up here for magnets. The change that the coupling makes in r²SCAN+rVV10 would leave a gap of 3.64 eV, but what it does to this partly filled shell there needn't hold in HSE06.", "The remaining notes are on the crystal's structure and ground state.", "The magnetic order is undecided, since the lowest states are too close to rank with confidence.", "The gap depends on the order: in r²SCAN+rVV10 and on the same k-points, another state, with a net moment of 4.0 μB per formula unit, has a gap that is 0.10 eV narrower."]}, "run_times": {"this_property": ["HSE06 single point with band energies, 2 runs (16 atoms, 18 k-points, spin-polarised): 15 min (bands at 5 k-points) and 19 min (bands at 7 k-points) on 16 vCPUs (Intel Xeon).", "PBEsol+U single point, 2 runs (16 atoms, 9 k-points, spin-polarised): 17 s to 3.1 min each on 4 vCPUs (Intel Xeon).", "PBEsol+U search for the lowest filling of the orbitals (16 atoms, 9 k-points, spin-polarised, light settings): 3.7 min on 4 vCPUs (Intel Xeon).", "Together these used 9.6 vCPU-hours."]}}